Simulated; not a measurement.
{"formula": "Li4RaBi2", "space_group": "R-3m", "property": "spin–orbit splittings at the band edges", "method": {"name": "r²SCAN with spin–orbit coupling", "program": "dft", "known_error": "In our tests on 11 semiconductors with no atom heavier than tellurium, r²SCAN's split-off energies were typically 5% under the measured ones (in Carrier and Wei, arXiv:cond-mat/0403409), while its gaps are usually too narrow, and its spin splittings have had only one test against measurement (Sakano et al., arXiv:1205.3005)."}, "notes": ["The bands, and so the gap, were made self-consistent with spin–orbit coupling, with no atom moved.", "The crystal has an inversion, which with time reversal keeps every level twofold, so no band's spins are split.", "Coordinates of k are in the reciprocal axes of the conventional cell.", "The remaining notes are on the crystal's structure and ground state.", "Nearly all the compounds of Ra from which the hull is built are copies of like elements' compounds, so a missing competing phase is likelier than usual.", "The ground state's two gaps alone don't show whether spin–orbit coupling has inverted the bands.", "Without spin–orbit coupling, the gap in r²SCAN+rVV10 of a compound of Pb, Bi or Po can be far wider than the real one, as it is in PbTe and Bi₂Te₃.", "With spin–orbit coupling a gap in r²SCAN+rVV10 is usually too narrow, unless the bands are inverted, so it needn't be nearer the real one than the gap without."], "caution": "Some of these results are doubtful; see the notes after them.", "structure": {"cell": {"a": 4.884, "c": 27.253}, "sites": [["Li", "6c", 0, 0, 0.1377], ["Li", "6c", 0, 0, 0.4362], ["Ra", "3a", 0, 0, 0], ["Bi", "6c", 0, 0, 0.2433]], "relaxed_in": "r²SCAN+rVV10", "starting_structure": "a guess, made by putting other elements into another crystal's structure, with its cell estimated from like compounds, by learned potentials and a fit to DFT's volumes"}, "values": {"r²SCAN_gap_without_the_coupling_eV": 0.76, "r²SCAN_gap_with_the_coupling_eV": 0.21, "valence_top_at": "Γ", "conduction_bottom_at": "zone-boundary point k = (0, 0.5, 1)", "valence_spin_splitting_meV": 0, "valence_spin_splitting_coefficient_α_eV_Å": 0, "conduction_spin_splitting_meV": 0, "conduction_spin_splitting_coefficient_α_eV_Å": 0}, "ground_state": {"method": "r²SCAN+rVV10", "program": "dft", "energy_above_hull_meV_per_atom": 0, "magnetic_order": "none"}, "notes_on_the_results": {"notes": ["In so narrow a gap the coupling may have inverted the bands, which this calculation doesn't check.", "Without the coupling, the valence edge at Γ has three levels within 287 meV. With it, the second pair of levels there lies 195 meV lower than the first, and the third 679 meV lower. The closest fit to one threefold level has a split-off energy of 526 meV. That doesn't count as a value, since without the coupling another level lies only 296 meV beyond them, and may be among those pairs.", "Without the coupling, the conduction edge isn't a threefold level that lies clear of the other bands, so it gets no split-off energy."]}, "run_times": {"this_property": ["r²SCAN single point, 2 runs (7 atoms): 5 s (50 k-points) and 10 s (256 k-points) on 4 vCPUs (Intel Xeon).", "r²SCAN single point with band energies, 2 runs (7 atoms, 196 k-points): 13 s (bands at 24 k-points) and 20 s (bands at 94 k-points) on 4 vCPUs (Intel Xeon).", "r²SCAN+SOC single point with band energies (7 atoms, 100 k-points, with a search for the band edges over many further k-points): 37 s on 16 vCPUs (AMD EPYC).", "Together these used 13 vCPU-minutes."]}}